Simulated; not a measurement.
{"material": "amorphous P₀.₇Al₀.₃O₂.₂ on GaN", "family": "amorphous insulators on GaN and silicon carbide", "design": {"channel": "GaN", "host": "P", "guest": "Al", "share": 0.3, "nitrogen": 0}, "what": "one periodic stack of amorphous P₀.₇Al₀.₃O₂.₂ and GaN(0001), with two interfaces", "formula": "Al11Ga120H18N120O88P25", "method": "Quenched from the melt with the learned potential PET-MAD, and partly relaxed in r²SCAN with the channel's inner planes held. The barriers use this stack's line-up, HSE06 edges for the channel, and dielectric-dependent PBE0 edges for the vibrating glass. The channel is two mirrored halves, whose backs are capped with hydrogen and face each other across a gap.", "check_against_measurements": {"summary": "Barriers for holes were compared with 18 photoemission values from three groups, mostly of simple oxides on GaN. A change of insulator within one group's values was 0.63 eV off, against 1.03 eV for predicting no change, but among the metal oxides alone it was hardly better than predicting no change. Barriers for electrons failed the same check (1.6 eV off, no better than no change), and oxynitrides, the interface's own dipole and the other properties are unchecked.", "properties": {"barrier for holes": {"bar": "missed, with an error in a change of 0.63 eV, where 0.5 was allowed and predicting no change gives 1.03", "least_change_taken_as_resolved": "0.65 eV"}}, "failed": {"barrier for electrons": "an error in a change of 1.63 eV, against a bar of 0.50 and 1.60 for predicting no change"}}, "known_limit": "Against 12 measured cases on GaN and SiC, ten of this method's conduction edges were within about 0.8 eV, as often high as low. MgO's was about 3 eV too low, and that of an oxide of Al and Ti 1.5 eV too high. So a change in the barrier for electrons between insulators was no better than predicting none.", "caveats": ["By our own rule, a cell is partly crystallised if its cations' strongest Bragg peak is over half a perfect crystal's. Glassy ones have 0.15 to 0.4 of it, and some lie between.", "The hybrid's gaps of these glasses can miss those of real films by about 2 eV either way. Silica's is 9.9 eV against a measured 8.9 (Afanas'ev and Stesmans, 2000), and MgO's barriers on GaN are 2.3 eV for holes and 0.1 for electrons, against a measured 1.2 and 2.8 (Supardan and colleagues, 2019)."], "quench_ps": 13.8, "partly_crystallised": false, "strongest_bragg_peak_of_the_cations": 0.307, "barriers_ev": {"electrons": 3.406, "holes": 2.585}, "r2scan_gap_at_one_k_point_ev": 1.493, "largest_force_left_ev_angstrom": 0.072, "structure_from_learned_potential": {"lattice_angstrom": [[9.567, 5.524, 0.0], [-9.567, 5.524, 0.0], [0.0, 0.0, 46.878]], "sites_fractional": [["Ga", 0.9994, 0.4963, 0.5976], ["Ga", 0.1461, 0.8153, 0.6011], ["Ga", 0.992, 0.0, 0.5958], ["Ga", 0.1763, 0.3343, 0.599], ["Ga", 0.3297, 0.6654, 0.597], ["Ga", 0.3256, 0.1669, 0.594], ["Ga", 0.506, 0.5049, 0.6033], ["Ga", 0.6624, 0.8357, 0.5973], ["Ga", 0.4993, 0.0096, 0.5981], ["Ga", 0.6651, 0.3522, 0.5977], ["Ga", 0.8175, 0.6642, 0.6034], ["Ga", 0.8258, 0.1671, 0.5999], ["N", 0.1641, 0.665, 0.5842], ["N", 0.3199, 0.9924, 0.5877], ["N", 0.1601, 0.1637, 0.5834], ["N", 0.3364, 0.502, 0.5848], ["N", 0.4955, 0.8391, 0.5856], ["N", 0.4895, 0.3311, 0.584], ["N", 0.6621, 0.6698, 0.5846], ["N", 0.8269, 0.0051, 0.5831], ["N", 0.6652, 0.1789, 0.5847], ["N", 0.8391, 0.5085, 0.5847], ["N", 0.9921, 0.8304, 0.5857], ["N", 0.0026, 0.3284, 0.5868], ["Ga", 0.1663, 0.6666, 0.543], ["Ga", 0.3307, 0.9974, 0.5437], ["Ga", 0.165, 0.1665, 0.5421], ["Ga", 0.335, 0.5001, 0.5437], ["Ga", 0.5, 0.8338, 0.5434], ["Ga", 0.4997, 0.3347, 0.5427], ["Ga", 0.6666, 0.6664, 0.5439], ["Ga", 0.832, 0.0008, 0.5426], ["Ga", 0.6675, 0.1691, 0.5434], ["Ga", 0.8345, 0.5025, 0.5435], ["Ga", 0.9981, 0.8313, 0.5441], ["Ga", 0.0004, 0.332, 0.5441], ["N", 0.0, 0.5, 0.5295], ["N", 0.1667, 0.8333, 0.5295], ["N", 0.0, 0.0, 0.5295], ["N", 0.1667, 0.3333, 0.5295], ["N", 0.3333, 0.6667, 0.5295], ["N", 0.3333, 0.1667, 0.5295], ["N", 0.5, 0.5, 0.5295], ["N", 0.6667, 0.8333, 0.5295], ["N", 0.5, 0.0, 0.5295], ["N", 0.6667, 0.3333, 0.5295], ["N", 0.8333, 0.6667, 0.5295], ["N", 0.8333, 0.1667, 0.5295], ["Ga", 0.0, 0.5, 0.4877], ["Ga", 0.1667, 0.8333, 0.4877], ["Ga", 0.0, 0.0, 0.4877], ["Ga", 0.1667, 0.3333, 0.4877], ["Ga", 0.3333, 0.6667, 0.4877], ["Ga", 0.3333, 0.1667, 0.4877], ["Ga", 0.5, 0.5, 0.4877], ["Ga", 0.6667, 0.8333, 0.4877], ["Ga", 0.5, 0.0, 0.4877], ["Ga", 0.6667, 0.3333, 0.4877], ["Ga", 0.8333, 0.6667, 0.4877], ["Ga", 0.8333, 0.1667, 0.4877], ["N", 0.1667, 0.6667, 0.4741], ["N", 0.3333, 1.0, 0.4741], ["N", 0.1667, 0.1667, 0.4741], ["N", 0.3333, 0.5, 0.4741], ["N", 0.5, 0.8333, 0.4741], ["N", 0.5, 0.3333, 0.4741], ["N", 0.6667, 0.6667, 0.4741], ["N", 0.8333, 1.0, 0.4741], ["N", 0.6667, 0.1667, 0.4741], ["N", 0.8333, 0.5, 0.4741], ["N", 0.0, 0.8333, 0.4741], ["N", 1.0, 0.3333, 0.4741], ["Ga", 0.1667, 0.6667, 0.4323], ["Ga", 0.3333, 1.0, 0.4323], ["Ga", 0.1667, 0.1667, 0.4323], ["Ga", 0.3333, 0.5, 0.4323], ["Ga", 0.5, 0.8333, 0.4323], ["Ga", 0.5, 0.3333, 0.4323], ["Ga", 0.6667, 0.6667, 0.4323], ["Ga", 0.8333, 1.0, 0.4323], ["Ga", 0.6667, 0.1667, 0.4323], ["Ga", 0.8333, 0.5, 0.4323], ["Ga", 0.0, 0.8333, 0.4323], ["Ga", 1.0, 0.3333, 0.4323], ["N", 0.0, 0.5, 0.4187], ["N", 0.1667, 0.8333, 0.4187], ["N", 0.0, 0.0, 0.4187], ["N", 0.1667, 0.3333, 0.4187], ["N", 0.3333, 0.6667, 0.4187], ["N", 0.3333, 0.1667, 0.4187], ["N", 0.5, 0.5, 0.4187], ["N", 0.6667, 0.8333, 0.4187], ["N", 0.5, 0.0, 0.4187], ["N", 0.6667, 0.3333, 0.4187], ["N", 0.8333, 0.6667, 0.4187], ["N", 0.8333, 0.1667, 0.4187], ["Ga", 0.0, 0.5, 0.3769], ["Ga", 0.1667, 0.8333, 0.3769], ["Ga", 0.0, 0.0, 0.3769], ["Ga", 0.1667, 0.3333, 0.3769], ["Ga", 0.3333, 0.6667, 0.3769], ["Ga", 0.3333, 0.1667, 0.3769], ["Ga", 0.5, 0.5, 0.3769], ["Ga", 0.6667, 0.8333, 0.3769], ["Ga", 0.5, 0.0, 0.3769], ["Ga", 0.6667, 0.3333, 0.3769], ["Ga", 0.8333, 0.6667, 0.3769], ["Ga", 0.8333, 0.1667, 0.3769], ["N", 0.1667, 0.6667, 0.3633], ["N", 0.3333, 1.0, 0.3633], ["N", 0.1667, 0.1667, 0.3633], ["N", 0.3333, 0.5, 0.3633], ["N", 0.5, 0.8333, 0.3633], ["N", 0.5, 0.3333, 0.3633], ["N", 0.6667, 0.6667, 0.3633], ["N", 0.8333, 1.0, 0.3633], ["N", 0.6667, 0.1667, 0.3633], ["N", 0.8333, 0.5, 0.3633], ["N", 0.0, 0.8333, 0.3633], ["N", 1.0, 0.3333, 0.3633], ["H", 0.3333, 1.0, 0.3415], ["H", 0.1667, 0.1667, 0.3415], ["H", 0.3333, 0.5, 0.3415], ["H", 0.5, 0.8333, 0.3415], ["H", 0.6667, 0.6667, 0.3415], ["H", 0.6667, 0.1667, 0.3415], ["H", 0.8333, 0.5, 0.3415], ["H", 0.0, 0.8333, 0.3415], ["H", 1.0, 0.3333, 0.3415], ["Ga", 0.0134, 0.524, 0.9959], ["Ga", 0.1562, 0.8205, 0.0016], ["Ga", 0.0033, 0.0069, 0.0026], ["Ga", 0.1708, 0.3321, 0.0008], ["Ga", 0.3392, 0.6653, 0.002], ["Ga", 0.3355, 0.1641, 0.0019], ["Ga", 0.5059, 0.5043, 0.001], ["Ga", 0.6743, 0.8342, 0.0026], ["Ga", 0.5032, 0.0012, 0.0012], ["Ga", 0.6706, 0.345, 0.9988], ["Ga", 0.8615, 0.6763, 0.9964], ["Ga", 0.8381, 0.1752, 0.0024], ["N", 0.1797, 0.6674, 0.0158], ["N", 0.331, 0.9922, 0.0129], ["N", 0.1726, 0.1685, 0.0152], ["N", 0.3375, 0.4979, 0.0137], ["N", 0.5046, 0.8344, 0.0139], ["N", 0.5013, 0.3338, 0.0134], ["N", 0.6744, 0.6686, 0.0137], ["N", 0.8368, 0.0067, 0.0149], ["N", 0.6672, 0.1745, 0.013], ["N", 0.8375, 0.5004, 0.013], ["N", 0.0027, 0.845, 0.0155], ["N", 0.0066, 0.341, 0.0122], ["Ga", 0.1671, 0.6655, 0.0561], ["Ga", 0.3322, 0.9977, 0.0553], ["Ga", 0.1672, 0.1667, 0.0563], ["Ga", 0.334, 0.4995, 0.0556], ["Ga", 0.5002, 0.833, 0.0557], ["Ga", 0.5011, 0.3339, 0.0553], ["Ga", 0.6688, 0.6668, 0.0549], ["Ga", 0.834, 0.0007, 0.0562], ["Ga", 0.6669, 0.1688, 0.0552], ["Ga", 0.8347, 0.5008, 0.0543], ["Ga", 0.9989, 0.8335, 0.056], ["Ga", 0.0016, 0.336, 0.0545], ["N", 0.0, 0.5, 0.0691], ["N", 0.1667, 0.8333, 0.0691], ["N", 0.0, 0.0, 0.0691], ["N", 0.1667, 0.3333, 0.0691], ["N", 0.3333, 0.6667, 0.0691], ["N", 0.3333, 0.1667, 0.0691], ["N", 0.5, 0.5, 0.0691], ["N", 0.6667, 0.8333, 0.0691], ["N", 0.5, 0.0, 0.0691], ["N", 0.6667, 0.3333, 0.0691], ["N", 0.8333, 0.6667, 0.0691], ["N", 0.8333, 0.1667, 0.0691], ["Ga", 0.0, 0.5, 0.1108], ["Ga", 0.1667, 0.8333, 0.1108], ["Ga", 0.0, 0.0, 0.1108], ["Ga", 0.1667, 0.3333, 0.1108], ["Ga", 0.3333, 0.6667, 0.1108], ["Ga", 0.3333, 0.1667, 0.1108], ["Ga", 0.5, 0.5, 0.1108], ["Ga", 0.6667, 0.8333, 0.1108], ["Ga", 0.5, 0.0, 0.1108], ["Ga", 0.6667, 0.3333, 0.1108], ["Ga", 0.8333, 0.6667, 0.1108], ["Ga", 0.8333, 0.1667, 0.1108], ["N", 0.1667, 0.6667, 0.1245], ["N", 0.3333, 1.0, 0.1245], ["N", 0.1667, 0.1667, 0.1245], ["N", 0.3333, 0.5, 0.1245], ["N", 0.5, 0.8333, 0.1245], ["N", 0.5, 0.3333, 0.1245], ["N", 0.6667, 0.6667, 0.1245], ["N", 0.8333, 1.0, 0.1245], ["N", 0.6667, 0.1667, 0.1245], ["N", 0.8333, 0.5, 0.1245], ["N", 0.0, 0.8333, 0.1245], ["N", 1.0, 0.3333, 0.1245], ["Ga", 0.1667, 0.6667, 0.1662], ["Ga", 0.3333, 1.0, 0.1662], ["Ga", 0.1667, 0.1667, 0.1662], ["Ga", 0.3333, 0.5, 0.1662], ["Ga", 0.5, 0.8333, 0.1662], ["Ga", 0.5, 0.3333, 0.1662], ["Ga", 0.6667, 0.6667, 0.1662], ["Ga", 0.8333, 1.0, 0.1662], ["Ga", 0.6667, 0.1667, 0.1662], ["Ga", 0.8333, 0.5, 0.1662], ["Ga", 0.0, 0.8333, 0.1662], ["Ga", 1.0, 0.3333, 0.1662], ["N", 0.0, 0.5, 0.1799], ["N", 0.1667, 0.8333, 0.1799], ["N", 0.0, 0.0, 0.1799], ["N", 0.1667, 0.3333, 0.1799], ["N", 0.3333, 0.6667, 0.1799], ["N", 0.3333, 0.1667, 0.1799], ["N", 0.5, 0.5, 0.1799], ["N", 0.6667, 0.8333, 0.1799], ["N", 0.5, 0.0, 0.1799], ["N", 0.6667, 0.3333, 0.1799], ["N", 0.8333, 0.6667, 0.1799], ["N", 0.8333, 0.1667, 0.1799], ["Ga", 0.0, 0.5, 0.2216], ["Ga", 0.1667, 0.8333, 0.2216], ["Ga", 0.0, 0.0, 0.2216], ["Ga", 0.1667, 0.3333, 0.2216], ["Ga", 0.3333, 0.6667, 0.2216], ["Ga", 0.3333, 0.1667, 0.2216], ["Ga", 0.5, 0.5, 0.2216], ["Ga", 0.6667, 0.8333, 0.2216], ["Ga", 0.5, 0.0, 0.2216], ["Ga", 0.6667, 0.3333, 0.2216], ["Ga", 0.8333, 0.6667, 0.2216], ["Ga", 0.8333, 0.1667, 0.2216], ["N", 0.1667, 0.6667, 0.2353], ["N", 0.3333, 1.0, 0.2353], ["N", 0.1667, 0.1667, 0.2353], ["N", 0.3333, 0.5, 0.2353], ["N", 0.5, 0.8333, 0.2353], ["N", 0.5, 0.3333, 0.2353], ["N", 0.6667, 0.6667, 0.2353], ["N", 0.8333, 1.0, 0.2353], ["N", 0.6667, 0.1667, 0.2353], ["N", 0.8333, 0.5, 0.2353], ["N", 0.0, 0.8333, 0.2353], ["N", 1.0, 0.3333, 0.2353], ["H", 0.3333, 1.0, 0.257], ["H", 0.1667, 0.1667, 0.257], ["H", 0.3333, 0.5, 0.257], ["H", 0.5, 0.8333, 0.257], ["H", 0.6667, 0.6667, 0.257], ["H", 0.6667, 0.1667, 0.257], ["H", 0.8333, 0.5, 0.257], ["H", 0.0, 0.8333, 0.257], ["H", 1.0, 0.3333, 0.257], ["O", 0.0724, 0.6015, 0.6832], ["O", 0.7566, 0.627, 0.7986], ["O", 0.8335, 0.7559, 0.7213], ["P", 0.4044, 0.6252, 0.655], ["O", 0.0632, 0.4753, 0.9592], ["O", 0.451, 0.8302, 0.9188], ["O", 0.3101, 0.8959, 0.682], ["P", 0.6856, 0.0108, 0.9536], ["O", 0.6631, 0.2838, 0.6634], ["P", 0.999, 0.5971, 0.6551], ["O", 0.84, 0.921, 0.6784], ["O", 0.2094, 0.1198, 0.9254], ["P", 0.3511, 0.1189, 0.9319], ["Al", 0.2119, 0.515, 0.764], ["O", 0.0272, 0.6902, 0.9762], ["O", 0.0944, 0.5055, 0.7403], ["O", 0.9968, 0.9756, 0.854], ["P", 0.6651, 0.5373, 0.95], ["O", 0.196, 0.2272, 0.8148], ["P", 0.3717, 0.0714, 0.8403], ["O", 0.6554, 0.4785, 0.6252], ["O", 0.6534, 0.5659, 0.7497], ["O", 0.6638, 0.5158, 0.6996], ["Al", 0.6338, 0.0431, 0.8394], ["O", 0.2971, 0.1269, 0.8587], ["P", 0.622, 0.5762, 0.7821], ["O", 0.696, 0.0044, 0.9192], ["O", 0.7843, 0.6763, 0.9603], ["O", 0.2817, 0.3216, 0.6307], ["O", 0.612, 0.7491, 0.9078], ["O", 0.5723, 0.9132, 0.7715], ["P", 0.6787, 0.6639, 0.8918], ["O", 0.0203, 0.0282, 0.9625], ["Al", 0.8092, 0.5381, 0.8228], ["O", 0.8683, 0.5549, 0.7308], ["O", 0.3255, 0.6318, 0.9617], ["O", 0.6826, 0.3689, 0.8075], ["O", 0.974, 0.0301, 0.7325], ["O", 0.2096, 0.2272, 0.6821], ["O", 0.1569, 0.7848, 0.7259], ["O", 0.2602, 0.9235, 0.8301], ["O", 0.532, 0.2102, 0.7668], ["O", 0.7754, 0.1855, 0.8568], ["O", 0.2084, 0.4807, 0.9175], ["O", 0.5162, 0.0603, 0.636], ["P", 0.6643, 0.8709, 0.7885], ["P", 0.2178, 0.9089, 0.7048], ["Al", 0.0853, 0.3269, 0.8977], ["O", 0.4651, 0.3602, 0.6654], ["O", 0.4329, 0.172, 0.8141], ["O", 0.4643, 0.1964, 0.9121], ["P", 0.5903, 0.8755, 0.9012], ["O", 0.0214, 0.1484, 0.7789], ["Al", 0.6587, 0.4452, 0.6637], ["O", 0.5128, 0.6169, 0.6363], ["O", 0.9546, 0.3675, 0.8876], ["O", 0.3032, 0.8296, 0.8821], ["O", 0.2989, 0.9456, 0.9297], ["O", 0.5956, 0.911, 0.8709], ["O", 0.7843, 0.1747, 0.6385], ["O", 0.8306, 0.1482, 0.7481], ["P", 0.875, 0.3414, 0.8594], ["P", 0.4232, 0.8463, 0.7557], ["O", 0.7026, 0.8963, 0.6351], ["O", 0.6819, 0.8778, 0.9635], ["P", 0.0684, 0.5269, 0.8198], ["O", 0.6274, 0.1226, 0.8063], ["O", 0.2383, 0.3685, 0.768], ["O", 0.814, 0.1456, 0.9624], ["O", 0.6837, 0.4137, 0.9588], ["Al", 0.155, 0.1556, 0.8494], ["O", 0.5225, 0.5115, 0.9606], ["P", 0.7609, 0.5981, 0.7235], ["O", 0.2014, 0.2869, 0.9628], ["P", 0.1867, 0.2284, 0.7824], ["O", 0.6232, 0.0521, 0.6806], ["O", 0.0723, 0.8241, 0.8787], ["O", 0.3003, 0.6431, 0.6363], ["O", 0.139, 0.6263, 0.8452], ["O", 0.3263, 0.4856, 0.6725], ["O", 0.4929, 0.4556, 0.7918], ["Al", 0.9466, 0.9141, 0.7044], ["O", 0.6103, 0.5964, 0.8655], ["O", 0.3113, 0.0437, 0.7217], ["O", 0.8077, 0.9324, 0.7738], ["O", 0.3731, 0.1427, 0.9637], ["O", 0.9852, 0.3759, 0.8341], ["P", 0.9503, 0.8276, 0.8639], ["O", 0.9654, 0.5609, 0.8062], ["P", 0.8358, 0.9003, 0.6463], ["P", 0.1101, 0.1576, 0.9445], ["O", 0.831, 0.7646, 0.6377], ["O", 0.6677, 0.5582, 0.9157], ["O", 0.4905, 0.0623, 0.8544], ["O", 0.0261, 0.1879, 0.9233], ["O", 0.078, 0.737, 0.638], ["O", 0.8522, 0.5636, 0.6628], ["O", 0.8361, 0.7878, 0.8896], ["O", 0.2449, 0.1412, 0.7697], ["P", 0.6509, 0.1462, 0.6545], ["O", 0.8183, 0.4405, 0.8557], ["O", 0.6718, 0.9202, 0.819], ["O", 0.0959, 0.9175, 0.6917], ["O", 0.147, 0.2727, 0.871], ["O", 0.4666, 0.7441, 0.6765], ["O", 0.5967, 0.7114, 0.7854], ["P", 0.9069, 0.0766, 0.7547], ["O", 0.3576, 0.9263, 0.769], ["O", 0.8906, 0.7112, 0.8426], ["O", 0.1731, 0.523, 0.8007], ["O", 0.5509, 0.0102, 0.9616], ["O", 0.1946, 0.6951, 0.9279], ["O", 0.4653, 0.8824, 0.7252], ["Al", 0.0432, 0.5996, 0.7203], ["P", 0.3088, 0.8295, 0.9137], ["P", 0.5811, 0.2252, 0.7975], ["O", 0.9718, 0.0254, 0.6342], ["Al", 0.1783, 0.791, 0.8554], ["O", 0.3532, 0.6928, 0.7625], ["P", 0.1967, 0.5601, 0.9426], ["Al", 0.3574, 0.0832, 0.7568], ["O", 0.9949, 0.4795, 0.6366], ["P", 0.3171, 0.3351, 0.664], ["Al", 0.4685, 0.8963, 0.6879]]}, "structure_after_r2scan": {"lattice_angstrom": [[9.567, 5.524, 0.0], [-9.567, 5.524, 0.0], [0.0, 0.0, 46.878]], "sites_fractional": [["Ga", 1.0, 0.494, 0.5971], ["Ga", 0.147, 0.8145, 0.6009], ["Ga", 0.9909, 0.997, 0.5953], ["Ga", 0.1752, 0.3298, 0.5978], ["Ga", 0.3294, 0.6633, 0.5968], ["Ga", 0.3242, 0.1693, 0.5961], ["Ga", 0.5069, 0.4997, 0.6027], ["Ga", 0.6617, 0.8327, 0.5972], ["Ga", 0.4971, 0.0074, 0.598], ["Ga", 0.6629, 0.3474, 0.597], ["Ga", 0.8192, 0.6616, 0.6026], ["Ga", 0.8241, 0.1644, 0.5997], ["N", 0.1645, 0.6636, 0.584], ["N", 0.3191, 0.9935, 0.588], ["N", 0.1579, 0.16, 0.5828], ["N", 0.3354, 0.4992, 0.5849], ["N", 0.4953, 0.8372, 0.5856], ["N", 0.4885, 0.3283, 0.5832], ["N", 0.6623, 0.6669, 0.5845], ["N", 0.8255, 0.0026, 0.5831], ["N", 0.664, 0.176, 0.5845], ["N", 0.8387, 0.5056, 0.5848], ["N", 0.9921, 0.8282, 0.5854], ["N", 0.0009, 0.3252, 0.5864], ["Ga", 0.1665, 0.6667, 0.543], ["Ga", 0.3303, 0.9983, 0.5442], ["Ga", 0.1654, 0.166, 0.5419], ["Ga", 0.3349, 0.4998, 0.5436], ["Ga", 0.5, 0.8339, 0.5434], ["Ga", 0.4989, 0.3338, 0.5425], ["Ga", 0.6666, 0.666, 0.5437], ["Ga", 0.832, 0.0008, 0.5426], ["Ga", 0.6671, 0.1687, 0.5433], ["Ga", 0.8345, 0.5022, 0.5435], ["Ga", 0.9984, 0.8311, 0.544], ["Ga", 0.0001, 0.3314, 0.5439], ["N", 0.0, 0.5, 0.5295], ["N", 0.1667, 0.8333, 0.5295], ["N", 0.0, 0.0, 0.5295], ["N", 0.1667, 0.3333, 0.5295], ["N", 0.3333, 0.6667, 0.5295], ["N", 0.3333, 0.1667, 0.5295], ["N", 0.5, 0.5, 0.5295], ["N", 0.6667, 0.8333, 0.5295], ["N", 0.5, 0.0, 0.5295], ["N", 0.6667, 0.3333, 0.5295], ["N", 0.8333, 0.6667, 0.5295], ["N", 0.8333, 0.1667, 0.5295], ["Ga", 0.0, 0.5, 0.4877], ["Ga", 0.1667, 0.8333, 0.4877], ["Ga", 0.0, 0.0, 0.4877], ["Ga", 0.1667, 0.3333, 0.4877], ["Ga", 0.3333, 0.6667, 0.4877], ["Ga", 0.3333, 0.1667, 0.4877], ["Ga", 0.5, 0.5, 0.4877], ["Ga", 0.6667, 0.8333, 0.4877], ["Ga", 0.5, 0.0, 0.4877], ["Ga", 0.6667, 0.3333, 0.4877], ["Ga", 0.8333, 0.6667, 0.4877], ["Ga", 0.8333, 0.1667, 0.4877], ["N", 0.1667, 0.6667, 0.4741], ["N", 0.3333, 1.0, 0.4741], ["N", 0.1667, 0.1667, 0.4741], ["N", 0.3333, 0.5, 0.4741], ["N", 0.5, 0.8333, 0.4741], ["N", 0.5, 0.3333, 0.4741], ["N", 0.6667, 0.6667, 0.4741], ["N", 0.8333, 1.0, 0.4741], ["N", 0.6667, 0.1667, 0.4741], ["N", 0.8333, 0.5, 0.4741], ["N", 0.0, 0.8333, 0.4741], ["N", 1.0, 0.3333, 0.4741], ["Ga", 0.1667, 0.6667, 0.4323], ["Ga", 0.3333, 1.0, 0.4323], ["Ga", 0.1667, 0.1667, 0.4323], ["Ga", 0.3333, 0.5, 0.4323], ["Ga", 0.5, 0.8333, 0.4323], ["Ga", 0.5, 0.3333, 0.4323], ["Ga", 0.6667, 0.6667, 0.4323], ["Ga", 0.8333, 1.0, 0.4323], ["Ga", 0.6667, 0.1667, 0.4323], ["Ga", 0.8333, 0.5, 0.4323], ["Ga", 0.0, 0.8333, 0.4323], ["Ga", 1.0, 0.3333, 0.4323], ["N", 0.0, 0.5, 0.4187], ["N", 0.1667, 0.8333, 0.4187], ["N", 0.0, 0.0, 0.4187], ["N", 0.1667, 0.3333, 0.4187], ["N", 0.3333, 0.6667, 0.4187], ["N", 0.3333, 0.1667, 0.4187], ["N", 0.5, 0.5, 0.4187], ["N", 0.6667, 0.8333, 0.4187], ["N", 0.5, 0.0, 0.4187], ["N", 0.6667, 0.3333, 0.4187], ["N", 0.8333, 0.6667, 0.4187], ["N", 0.8333, 0.1667, 0.4187], ["Ga", 0.0, 0.5, 0.3769], ["Ga", 0.1667, 0.8333, 0.3769], ["Ga", 0.0, 0.0, 0.3769], ["Ga", 0.1667, 0.3333, 0.3769], ["Ga", 0.3333, 0.6667, 0.3769], ["Ga", 0.3333, 0.1667, 0.3769], ["Ga", 0.5, 0.5, 0.3769], ["Ga", 0.6667, 0.8333, 0.3769], ["Ga", 0.5, 0.0, 0.3769], ["Ga", 0.6667, 0.3333, 0.3769], ["Ga", 0.8333, 0.6667, 0.3769], ["Ga", 0.8333, 0.1667, 0.3769], ["N", 0.1667, 0.6667, 0.3633], ["N", 0.3333, 1.0, 0.3633], ["N", 0.1667, 0.1667, 0.3633], ["N", 0.3333, 0.5, 0.3633], ["N", 0.5, 0.8333, 0.3633], ["N", 0.5, 0.3333, 0.3633], ["N", 0.6667, 0.6667, 0.3633], ["N", 0.8333, 1.0, 0.3633], ["N", 0.6667, 0.1667, 0.3633], ["N", 0.8333, 0.5, 0.3633], ["N", 0.0, 0.8333, 0.3633], ["N", 1.0, 0.3333, 0.3633], ["H", 0.3333, 1.0, 0.3415], ["H", 0.1667, 0.1667, 0.3415], ["H", 0.3333, 0.5, 0.3415], ["H", 0.5, 0.8333, 0.3415], ["H", 0.6667, 0.6667, 0.3415], ["H", 0.6667, 0.1667, 0.3415], ["H", 0.8333, 0.5, 0.3415], ["H", 0.0, 0.8333, 0.3415], ["H", 1.0, 0.3333, 0.3415], ["Ga", 0.0137, 0.5229, 0.9955], ["Ga", 0.157, 0.8196, 0.0013], ["Ga", 0.0042, 0.0055, 0.0028], ["Ga", 0.1715, 0.3304, 0.0007], ["Ga", 0.3389, 0.6638, 0.0017], ["Ga", 0.3371, 0.1639, 0.0019], ["Ga", 0.5066, 0.5037, 0.001], ["Ga", 0.6747, 0.8334, 0.0025], ["Ga", 0.5039, 0.0006, 0.0011], ["Ga", 0.6709, 0.3438, 0.9986], ["Ga", 0.8632, 0.6753, 0.996], ["Ga", 0.8387, 0.1744, 0.0021], ["N", 0.1797, 0.6659, 0.0156], ["N", 0.3318, 0.9916, 0.0127], ["N", 0.1738, 0.1675, 0.0153], ["N", 0.3378, 0.4968, 0.0136], ["N", 0.5045, 0.8332, 0.0137], ["N", 0.5024, 0.3335, 0.0135], ["N", 0.675, 0.6682, 0.0136], ["N", 0.8377, 0.0061, 0.0148], ["N", 0.6681, 0.1739, 0.0129], ["N", 0.8385, 0.4999, 0.0128], ["N", 0.0031, 0.843, 0.0154], ["N", 0.0074, 0.3397, 0.0121], ["Ga", 0.1672, 0.6654, 0.056], ["Ga", 0.3322, 0.9976, 0.0553], ["Ga", 0.1674, 0.1667, 0.0563], ["Ga", 0.3339, 0.4994, 0.0556], ["Ga", 0.5, 0.8327, 0.0556], ["Ga", 0.5012, 0.334, 0.0554], ["Ga", 0.6688, 0.6668, 0.0549], ["Ga", 0.834, 0.0007, 0.0562], ["Ga", 0.667, 0.1689, 0.0553], ["Ga", 0.8347, 0.5007, 0.0544], ["Ga", 0.9988, 0.8332, 0.0561], ["Ga", 0.0016, 0.3359, 0.0544], ["N", 0.0, 0.5, 0.0691], ["N", 0.1667, 0.8333, 0.0691], ["N", 0.0, 0.0, 0.0691], ["N", 0.1667, 0.3333, 0.0691], ["N", 0.3333, 0.6667, 0.0691], ["N", 0.3333, 0.1667, 0.0691], ["N", 0.5, 0.5, 0.0691], ["N", 0.6667, 0.8333, 0.0691], ["N", 0.5, 0.0, 0.0691], ["N", 0.6667, 0.3333, 0.0691], ["N", 0.8333, 0.6667, 0.0691], ["N", 0.8333, 0.1667, 0.0691], ["Ga", 0.0, 0.5, 0.1108], ["Ga", 0.1667, 0.8333, 0.1108], ["Ga", 0.0, 0.0, 0.1108], ["Ga", 0.1667, 0.3333, 0.1108], ["Ga", 0.3333, 0.6667, 0.1108], ["Ga", 0.3333, 0.1667, 0.1108], ["Ga", 0.5, 0.5, 0.1108], ["Ga", 0.6667, 0.8333, 0.1108], ["Ga", 0.5, 0.0, 0.1108], ["Ga", 0.6667, 0.3333, 0.1108], ["Ga", 0.8333, 0.6667, 0.1108], ["Ga", 0.8333, 0.1667, 0.1108], ["N", 0.1667, 0.6667, 0.1245], ["N", 0.3333, 1.0, 0.1245], ["N", 0.1667, 0.1667, 0.1245], ["N", 0.3333, 0.5, 0.1245], ["N", 0.5, 0.8333, 0.1245], ["N", 0.5, 0.3333, 0.1245], ["N", 0.6667, 0.6667, 0.1245], ["N", 0.8333, 1.0, 0.1245], ["N", 0.6667, 0.1667, 0.1245], ["N", 0.8333, 0.5, 0.1245], ["N", 0.0, 0.8333, 0.1245], ["N", 1.0, 0.3333, 0.1245], ["Ga", 0.1667, 0.6667, 0.1662], ["Ga", 0.3333, 1.0, 0.1662], ["Ga", 0.1667, 0.1667, 0.1662], ["Ga", 0.3333, 0.5, 0.1662], ["Ga", 0.5, 0.8333, 0.1662], ["Ga", 0.5, 0.3333, 0.1662], ["Ga", 0.6667, 0.6667, 0.1662], ["Ga", 0.8333, 1.0, 0.1662], ["Ga", 0.6667, 0.1667, 0.1662], ["Ga", 0.8333, 0.5, 0.1662], ["Ga", 0.0, 0.8333, 0.1662], ["Ga", 1.0, 0.3333, 0.1662], ["N", 0.0, 0.5, 0.1799], ["N", 0.1667, 0.8333, 0.1799], ["N", 0.0, 0.0, 0.1799], ["N", 0.1667, 0.3333, 0.1799], ["N", 0.3333, 0.6667, 0.1799], ["N", 0.3333, 0.1667, 0.1799], ["N", 0.5, 0.5, 0.1799], ["N", 0.6667, 0.8333, 0.1799], ["N", 0.5, 0.0, 0.1799], ["N", 0.6667, 0.3333, 0.1799], ["N", 0.8333, 0.6667, 0.1799], ["N", 0.8333, 0.1667, 0.1799], ["Ga", 0.0, 0.5, 0.2216], ["Ga", 0.1667, 0.8333, 0.2216], ["Ga", 0.0, 0.0, 0.2216], ["Ga", 0.1667, 0.3333, 0.2216], ["Ga", 0.3333, 0.6667, 0.2216], ["Ga", 0.3333, 0.1667, 0.2216], ["Ga", 0.5, 0.5, 0.2216], ["Ga", 0.6667, 0.8333, 0.2216], ["Ga", 0.5, 0.0, 0.2216], ["Ga", 0.6667, 0.3333, 0.2216], ["Ga", 0.8333, 0.6667, 0.2216], ["Ga", 0.8333, 0.1667, 0.2216], ["N", 0.1667, 0.6667, 0.2353], ["N", 0.3333, 1.0, 0.2353], ["N", 0.1667, 0.1667, 0.2353], ["N", 0.3333, 0.5, 0.2353], ["N", 0.5, 0.8333, 0.2353], ["N", 0.5, 0.3333, 0.2353], ["N", 0.6667, 0.6667, 0.2353], ["N", 0.8333, 1.0, 0.2353], ["N", 0.6667, 0.1667, 0.2353], ["N", 0.8333, 0.5, 0.2353], ["N", 0.0, 0.8333, 0.2353], ["N", 1.0, 0.3333, 0.2353], ["H", 0.3333, 1.0, 0.257], ["H", 0.1667, 0.1667, 0.257], ["H", 0.3333, 0.5, 0.257], ["H", 0.5, 0.8333, 0.257], ["H", 0.6667, 0.6667, 0.257], ["H", 0.6667, 0.1667, 0.257], ["H", 0.8333, 0.5, 0.257], ["H", 0.0, 0.8333, 0.257], ["H", 1.0, 0.3333, 0.257], ["O", 0.0722, 0.5969, 0.6831], ["O", 0.7609, 0.6011, 0.7934], ["O", 0.8471, 0.7552, 0.7211], ["P", 0.4028, 0.6143, 0.6546], ["O", 0.059, 0.4689, 0.9587], ["O", 0.4457, 0.8254, 0.9185], ["O", 0.3094, 0.8805, 0.6827], ["P", 0.6853, 0.0087, 0.9536], ["O", 0.6597, 0.2719, 0.666], ["P", 0.0026, 0.5904, 0.6545], ["O", 0.8419, 0.9122, 0.6783], ["O", 0.2126, 0.1163, 0.9258], ["P", 0.352, 0.1114, 0.9325], ["Al", 0.2043, 0.4983, 0.7638], ["O", 0.0296, 0.6903, 0.9755], ["O", 0.0909, 0.4942, 0.7398], ["O", 0.9933, 0.9594, 0.8525], ["P", 0.6644, 0.5341, 0.9501], ["O", 0.2036, 0.2163, 0.8153], ["P", 0.3684, 0.053, 0.84], ["O", 0.6492, 0.4656, 0.6252], ["O", 0.6492, 0.5682, 0.7465], ["O", 0.6719, 0.5257, 0.6968], ["Al", 0.6353, 0.0307, 0.8395], ["O", 0.2932, 0.108, 0.8583], ["P", 0.6231, 0.5611, 0.7795], ["O", 0.692, 0.0007, 0.9192], ["O", 0.7853, 0.6731, 0.9599], ["O", 0.2894, 0.3027, 0.6289], ["O", 0.6078, 0.7435, 0.9095], ["O", 0.5698, 0.8924, 0.7724], ["P", 0.6674, 0.6551, 0.8923], ["O", 0.0239, 0.023, 0.9627], ["Al", 0.8051, 0.5238, 0.822], ["O", 0.8625, 0.5429, 0.7296], ["O", 0.3213, 0.6265, 0.9613], ["O", 0.679, 0.3512, 0.8092], ["O", 0.9713, 0.0291, 0.7318], ["O", 0.2046, 0.211, 0.6799], ["O", 0.1528, 0.7746, 0.7263], ["O", 0.2568, 0.9055, 0.8295], ["O", 0.5372, 0.1971, 0.7669], ["O", 0.772, 0.1759, 0.8574], ["O", 0.2062, 0.4718, 0.9175], ["O", 0.5134, 0.0602, 0.6358], ["P", 0.6655, 0.8546, 0.7893], ["P", 0.2189, 0.8984, 0.7052], ["Al", 0.0854, 0.3167, 0.8975], ["O", 0.4651, 0.3517, 0.6667], ["O", 0.4294, 0.152, 0.8135], ["O", 0.4613, 0.1755, 0.9114], ["P", 0.5865, 0.8689, 0.9018], ["O", 0.0229, 0.1177, 0.781], ["Al", 0.6589, 0.4348, 0.6632], ["O", 0.5117, 0.6069, 0.6361], ["O", 0.9546, 0.3572, 0.8878], ["O", 0.2939, 0.8336, 0.8834], ["O", 0.2923, 0.9356, 0.9325], ["O", 0.5947, 0.8993, 0.8712], ["O", 0.779, 0.168, 0.6383], ["O", 0.8372, 0.144, 0.7537], ["P", 0.8725, 0.3314, 0.8601], ["P", 0.4223, 0.8293, 0.7563], ["O", 0.7022, 0.887, 0.6353], ["O", 0.6827, 0.8762, 0.9633], ["P", 0.0695, 0.5155, 0.8209], ["O", 0.6288, 0.1074, 0.8063], ["O", 0.2265, 0.3482, 0.7679], ["O", 0.8141, 0.1442, 0.962], ["O", 0.6825, 0.41, 0.9586], ["Al", 0.1533, 0.1405, 0.8495], ["O", 0.5227, 0.5101, 0.9606], ["P", 0.7645, 0.5975, 0.7218], ["O", 0.2017, 0.2835, 0.9627], ["P", 0.1883, 0.2124, 0.783], ["O", 0.6177, 0.0341, 0.6797], ["O", 0.0475, 0.788, 0.8753], ["O", 0.3079, 0.647, 0.6362], ["O", 0.1492, 0.6142, 0.8459], ["O", 0.3142, 0.4672, 0.6692], ["O", 0.4937, 0.4375, 0.788], ["Al", 0.9536, 0.9145, 0.7041], ["O", 0.5882, 0.585, 0.8671], ["O", 0.3166, 0.0327, 0.7219], ["O", 0.8044, 0.912, 0.7727], ["O", 0.3804, 0.1475, 0.9637], ["O", 0.9815, 0.364, 0.8345], ["P", 0.933, 0.8081, 0.8617], ["O", 0.9706, 0.5584, 0.8083], ["P", 0.8354, 0.8904, 0.6463], ["P", 0.112, 0.1526, 0.9447], ["O", 0.8292, 0.754, 0.6377], ["O", 0.6648, 0.552, 0.9159], ["O", 0.4881, 0.0452, 0.8537], ["O", 0.0267, 0.1795, 0.9233], ["O", 0.0782, 0.7313, 0.6377], ["O", 0.8521, 0.5476, 0.6604], ["O", 0.8242, 0.7778, 0.8881], ["O", 0.2518, 0.1321, 0.7695], ["P", 0.6463, 0.1366, 0.655], ["O", 0.819, 0.4329, 0.8562], ["O", 0.6784, 0.9103, 0.8193], ["O", 0.1022, 0.9144, 0.6916], ["O", 0.1413, 0.2559, 0.8709], ["O", 0.4634, 0.7246, 0.678], ["O", 0.6003, 0.6951, 0.7879], ["P", 0.9077, 0.0639, 0.7567], ["O", 0.3588, 0.912, 0.7691], ["O", 0.8559, 0.6949, 0.8403], ["O", 0.1666, 0.506, 0.8005], ["O", 0.5507, 0.008, 0.9615], ["O", 0.1888, 0.6841, 0.9269], ["O", 0.4664, 0.8654, 0.7259], ["Al", 0.04, 0.5898, 0.7201], ["P", 0.3027, 0.8241, 0.9146], ["P", 0.5808, 0.209, 0.7979], ["O", 0.9705, 0.0151, 0.6338], ["Al", 0.1743, 0.7754, 0.8552], ["O", 0.3495, 0.6754, 0.7629], ["P", 0.1929, 0.5518, 0.9423], ["Al", 0.3625, 0.071, 0.757], ["O", 0.009, 0.4782, 0.6359], ["P", 0.3165, 0.3206, 0.663], ["Al", 0.4664, 0.8787, 0.6886]]}, "definitions": "The barrier for holes is the channel's valence edge less the insulator's, and that for electrons is the insulator's conduction edge less the channel's. By our own rule, the glass's valence edge passes over one filled level for every 20 anions, which in oxides usually puts it 0.2 to 0.7 eV under the highest, and with nitrogen can put it further. Its conduction edge passes over up to as many empty levels that are spread over fewer than ten atoms.", "run_times": ["r²SCAN and HSE06 on the channel's crystal (4 atoms): 11 s on 16 vCPUs (Intel Xeon).", "melt, quench and vibrations of the glass with PET-MAD, 6 runs (115 atoms): 2,138 to 3,183 s each on 4 vCPUs (AMD EPYC).", "r²SCAN relaxation of the glass in the DFT code, 6 runs (115 atoms): 130 to 1,609 s each on 16 vCPUs (AMD EPYC, Intel Xeon).", "levels of the glass in the DFT code, once with HSE06 and twice with dielectric-dependent PBE0, 6 runs (115 atoms): 221 to 770 s each on 16 vCPUs (AMD EPYC, Intel Xeon).", "melt and quench of the insulator on the channel with PET-MAD, 10 runs (292 atoms): 754 to 2,223 s each on 16 vCPUs (AMD EPYC, Intel Xeon).", "r²SCAN relaxation of the stack in the DFT code, 10 runs (382 atoms): 511 to 1,239 s each on 16 vCPUs (AMD EPYC, Intel Xeon)."]}